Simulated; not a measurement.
{"formula": "Na2Mn(CO3)2", "space_group": "R-3", "property": "relaxed structure and formation energy", "method": {"name": "r²SCAN+U (U = 1.7 eV on Mn)", "program": "dft", "known_error": "On oxides and halides with a U in our tests, it missed measured formation enthalpies by 0.03 eV per atom and volumes by 1% on average. Its competing phases and elements may have used any of our builds. Put on one zero, their energies agreed within 0.13 meV per atom in nine of ten, but about one magnetic run in fifty ended in another state."}, "notes": ["A learned potential took the relaxation's first steps, and DFT finished it. No distortion of lower symmetry was looked for, except any that an order of spins or orbitals brings, so the crystal may be unstable against one.", "The hull is built from a list of measured and predicted phases of these elements, in the same method. Most of those were relaxed by a learned potential and then loosely by DFT, which in a few left the potential's cell as it was.", "The energies of the metals with a U, and of O₂, F₂ and Cl₂, each have a shift that is fitted to measured formation enthalpies.", "The formation energy is relative to bcc Na, Mn's fitted energy, graphite and O₂'s fitted energy.", "Our list of phases has no other structure of this formula, so none was compared.", "Its gap is called direct or indirect in the zone of the magnetic cell, which is twice as large as the crystal's primitive cell and folds its bands.", "In our tests on oxides of divalent Mn or Ni, the gap in r²SCAN with a U was mostly too narrow, by up to 1.8 eV.", "r²SCAN+U can choose the wrong magnetic order, or give one to a crystal that really has none."], "structure": {"cell": {"a": 4.985, "c": 16.76}, "sites": [["Na", "6c", 0, 0, 0.1939], ["Mn", "3a", 0, 0, 0], ["C", "6c", 0, 0, 0.4128], ["O", "18f", 0.0503, 0.4434, 0.2527]], "relaxed_in": "r²SCAN+U (U = 1.7 eV on Mn)", "before_relaxation": {"source": "a calculated one, made by putting other elements into a structure from the Materials Project or the Crystallography Open Database and relaxing it with the learned potential PET-OMat", "space_group": "R-3", "cell": {"a": 5.077, "c": 16.957}, "sites": [["Na", "6c", 0, 0, 0.1986], ["Mn", "3a", 0, 0, 0], ["C", "6c", 0, 0, 0.4118], ["O", "18f", 0.0515, 0.4474, 0.2536]]}}, "values": {"formation_energy_eV_per_atom": -1.909, "energy_above_hull_meV_per_atom": 0, "band_gap_eV": 4.09, "gap_is_direct": true, "least_direct_gap_eV": 4.09, "density_g_per_cm3": 3.05, "volume_Å3_per_atom": 10.93, "magnetic_order": "antiferromagnetic", "kind_of_order_is_decided_in_this_method": true, "net_moment_μB_per_formula_unit": 0.0, "dimensions_of_bonding": 3, "is_polar": false, "nearest_neighbours_Å": {"C–O": 1.29, "Mn–O": 2.18, "Na–O": 2.32}, "neighbours": {"Na": "6 O (3 at 2.32 and 3 at 2.55 Å) [3 more O at 3.07 Å]", "Mn": "6 O at 2.18 Å [MnO₆ octahedron, angles 85 to 95°]", "C": "3 O at 1.29 Å", "O": "1 C at 1.29 Å, 1 Mn at 2.18 Å and 2 Na at 2.32 and 2.55 Å"}, "shortest_distances_of_other_pairs_Å": {"Na–Na": 3.02, "Na–Mn": 3.25}, "lowest_mixture_of_other_formulas": [{"formula": "Na2CO3", "space_group": "P2_1/c", "share_of_atoms": 0.545, "formation_energy_eV_per_atom": -1.951, "structure_is_by_analogy": true}, {"formula": "MnCO3", "space_group": "R-3c", "share_of_atoms": 0.455, "formation_energy_eV_per_atom": -1.855, "structure_is_from": "the Materials Project"}], "energy_above_that_mixture_meV_per_atom": -2}, "notes_on_the_results": {"notes": ["Through its 6 O, Na shares a face with 1 Mn, edges with 3 Na, and corners with 3 Mn and 6 C. Through its 6 O, Mn shares faces with 2 Na, and corners with 6 Na and 6 C. Through its 3 O, C shares corners with 6 Na and 3 Mn.", "The relaxed crystal is itself among the listed phases, one from OQMD.", "Occupations of the d shells' natural orbitals, out of 1 for each spin, with U = 1.7 eV on Mn: Mn, majority 1.00 × 3, 0.99 × 2 and minority 0.08 × 2, 0.02 × 3."]}, "run_times": {"relaxation_and_ground_state": ["r²SCAN+U single point, 6 runs (spin-polarised): from 12 s (11 atoms, 81 k-points, light settings) to 16 s (11 atoms, 81 k-points) on 4 vCPUs (Intel Xeon), summing to 84 s.", "r²SCAN+U single point, 4 runs (spin-polarised): from 7 s (22 atoms, 64 k-points, light settings) to 26 s (22 atoms, 160 k-points) on 16 vCPUs (Intel Xeon), summing to 55 s.", "r²SCAN+U relaxation (11 atoms, 81 k-points, spin-polarised, 7 steps): 8 s on 16 vCPUs (Intel Xeon).", "r²SCAN+U single point with band energies, 2 runs (22 atoms, 160 k-points, spin-polarised): 23 s (bands at 7 k-points) and 49 s (bands at 152 k-points) on 16 vCPUs (Intel Xeon).", "Together these used 42 vCPU-minutes."]}}